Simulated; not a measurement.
{"formula": "BaCoRhGe2", "space_group": "I-4m2", "property": "band gap", "method": {"name": "HSE06, without phonons or spin–orbit coupling", "program": "dft", "known_error": "In our tests HSE06 closed several narrow gaps, of up to 0.3 eV, and an optical one of 0.75 eV. A zero can also be false where the real crystal has a lower symmetry."}, "notes": ["The remaining notes are on the crystal's structure and ground state.", "r²SCAN puts the magnetic metals Cr, Fe and Co too low in energy beside many of their compounds, so one that has been made can seem unstable, most of all where that element is among its competing phases."], "caution": "Some of these results are doubtful; see the notes after them.", "structure": {"cell": {"a": 4.089, "c": 12.309}, "sites": [["Ba", "2a", 0, 0, 0], ["Co", "2c", 0, 0.5, 0.25], ["Rh", "2d", 0, 0.5, 0.75], ["Ge", "4e", 0, 0, 0.3484]], "relaxed_in": "r²SCAN", "starting_structure": "a calculated one from the Open Quantum Materials Database"}, "values": {"band_gap_eV": 0.0, "sizes_of_the_largest_moments_within_atomic_spheres_μB": {"Co": 1.65}}, "ground_state": {"method": "r²SCAN", "program": "dft", "energy_above_hull_meV_per_atom": 56, "band_gap_eV": 0.0, "magnetic_order": "antiferromagnetic", "kind_of_order_is_decided_in_this_method": false}, "notes_on_the_results": {"notes": ["The moments change markedly in HSE06: one on Co is 1.65 μB, against 0.47 μB in r²SCAN.", "In a metal a hybrid usually overstates the moments of d electrons, so the larger moment needn't be the right one.", "The remaining notes are on the crystal's structure and ground state.", "The magnetic order is undecided, since the lowest states are too close to rank with confidence. Only some starts reach its moments, and DFT often gives such a metal moments that the real one lacks, so this one's may not be real."]}, "run_times": {"this_property": ["HSE06 single point with band energies (10 atoms, 100 k-points, bands at 6 k-points, spin-polarised): 1.8 min on 16 vCPUs (AMD EPYC).", "HSE06 single point (10 atoms, 100 k-points, spin-polarised): 49 s on 16 vCPUs (AMD EPYC).", "Together these used 42 vCPU-minutes."]}}